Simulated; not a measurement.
{"material": "amorphous Si₆₆B₃₄ oxynitride with 5% N", "family": "silicate glasses and oxynitrides", "design": {"base": "Si", "second": "B", "second_percent": 34, "third": null, "third_percent": 0, "fourth": null, "fourth_percent": 0, "nitrogen": 5}, "nominal_atomic_percent": {"B": 12.21, "N": 3.2, "O": 60.89, "Si": 23.7}, "method": "One cell of this glass, which learned potentials quenched from the melt and DFT then relaxed. One cell's values scatter about the glass's. Springs kept the hot anions from pairing. So fast a quench leaves more disorder than a real glass has, and the composition may really crystallise or unmix. VASP then calculated the cells in r²SCAN+rVV10 at one k-point, without spin. A cell counts as relaxed if no force is over 0.15 eV/Å. A learned potential proposes how the ions follow a strain or a field, and directions in which it slides are pinned. That can leave one cell's modulus a fifth too high. The moduli are Voigt's averages, an upper bound. Neighbours are counted within 1.32 times the cation's usual distance to its three nearest anions, and their means are over the cations. The mean bond length averages each kind of bond's median. The formation energy is from the elements' crystals and molecules, whose runs had their own cutoff and k-meshes, with no correction. The electrons' responses are plain r²SCAN's. The spectrum is of independent electrons on a finer mesh, with the empty bands raised by HSE06's shift. Tauc's line is fitted where α is 30,000 to 200,000 per cm, and no gap is given where it ends well below the cells' lowest transitions. The index is at 633 nm, from ε∞ in a finite field, with that spectrum's dispersion.", "check_against_measurements": {"summary": "Against measurements on dense films and bulk glasses of oxides and oxynitrides, this method's mean error, and its root-mean-square error in a change, were: density 1% low and 5% (45 cases); Young's modulus 18% low and 21% (29 cases); index 1% high and 3% (34 cases); dielectric constant κ 3% low and 37% (76 cases); Tauc gap 13% low and 23% (31 cases, and 1 with no value). Over amorphous materials of all sorts, they were 1% high and 2% for 50 bond lengths, and 1% high and 13% for 53 coordination numbers. No formation energy or thermal conductivity was compared.", "properties": {"density": {"bar": "met", "least_change_taken_as_resolved": "12%"}, "Young's modulus": {"bar": "missed, with an error in a change of 21% (23% among films), against a bar of 11% and 64% for predicting no change", "least_change_taken_as_resolved": "26%"}, "refractive index": {"bar": "missed, with an error in a change of 4.1% among films, against a bar of 3.5% and 19% for predicting no change", "least_change_taken_as_resolved": "7%"}, "dielectric constant κ": {"bar": "missed, with an error in a change of 37% (45% among films), against a bar of 15% and 90% for predicting no change", "least_change_taken_as_resolved": "57%"}, "Tauc gap": {"bar": "missed, with an error in a change of 23%, against a bar of 9% and 39% for predicting no change", "least_change_taken_as_resolved": "26%"}, "mean bond length": {"bar": "missed, with an error in a change of 2.7% among films, against a bar of 2% and 22% for predicting no change", "least_change_taken_as_resolved": "4%"}, "mean coordination number": {"bar": "missed, with an error in a change of 13% (15% among films), against a bar of 10% and 69% for predicting no change", "least_change_taken_as_resolved": "17%"}}}, "caution": "Some of these results are doubtful; see the notes after them.", "atoms_in_the_cell": {"B": 11, "N": 3, "O": 60, "Si": 24}, "density_g_per_cm3": 2.12, "youngs_modulus_gpa": 53.066, "mean_coordination": 3.657, "mean_bond_length_angstrom": 1.565, "formation_energy_ev_per_atom": -2.72, "static_dielectric_constant": 3.613, "refractive_index": 1.476, "tauc_gap_ev": 7.588, "bulk_modulus_gpa": 32.847, "shear_modulus_gpa": 21.559, "electronic_dielectric_constant": 2.153, "hse06_gap_between_levels_at_gamma_ev": 6.014, "failures": [], "structure_from_the_learned_potential": {"cubic_cell_side_angstrom": 11.205, "positions_angstrom": {"B": [[5.21, 3.913, 7.121], [1.205, 0.765, 2.02], [4.69, 0.625, 1.557], [6.726, 1.805, 6.664], [0.099, 1.737, 6.703], [3.272, 2.304, 2.441], [4.858, 4.049, 3.155], [0.741, 9.825, 0.885], [8.314, 6.423, 6.243], [1.169, 8.961, 3.276], [8.304, 10.316, 2.933]], "N": [[6.874, 7.044, 3.818], [0.348, 9.145, 2.088], [5.896, 2.887, 6.889]], "O": [[1.896, 4.393, 0.592], [9.124, 6.457, 5.139], [6.458, 2.852, 0.001], [10.933, 4.511, 10.425], [2.048, 1.723, 2.526], [10.229, 0.971, 6.338], [0.794, 1.377, 7.837], [11.152, 0.797, 2.575], [6.276, 9.275, 5.358], [9.628, 0.279, 8.804], [4.414, 7.328, 10.023], [8.146, 10.377, 6.874], [2.708, 6.832, 7.29], [2.229, 2.562, 9.813], [5.509, 10.324, 7.68], [0.788, 5.049, 7.452], [7.096, 7.291, 9.311], [0.458, 6.74, 0.32], [9.669, 7.635, 9.891], [7.752, 0.684, 10.502], [0.351, 8.41, 4.252], [7.089, 9.733, 2.907], [5.48, 4.579, 4.264], [8.69, 4.394, 0.478], [9.313, 9.778, 3.697], [6.233, 5.565, 11.065], [4.542, 5.009, 7.319], [2.659, 3.038, 7.317], [2.384, 5.263, 9.43], [4.168, 1.88, 1.481], [0.444, 9.283, 10.853], [0.46, 2.865, 5.968], [4.228, 3.983, 10.71], [8.706, 5.232, 9.196], [6.337, 0.744, 5.836], [10.122, 1.047, 0.221], [5.983, 8.369, 0.228], [4.596, 6.687, 5.364], [5.713, 0.317, 0.74], [2.527, 4.864, 5.553], [4.21, 10.001, 9.94], [8.804, 7.005, 7.369], [9.426, 7.382, 2.708], [9.215, 2.72, 9.633], [2.456, 9.272, 3.443], [3.712, 3.281, 3.296], [1.472, 11.023, 1.037], [3.236, 0.56, 8.247], [4.189, 10.954, 2.465], [9.305, 2.62, 2.288], [10.854, 4.755, 1.889], [0.839, 7.373, 8.99], [7.939, 1.714, 7.319], [8.535, 0.197, 2.163], [5.39, 4.333, 1.94], [3.462, 8.857, 0.977], [4.843, 8.524, 3.224], [5.404, 1.112, 9.468], [7.044, 5.853, 6.143], [8.455, 4.97, 3.039]], "Si": [[10.325, 8.639, 3.173], [1.642, 6.157, 8.32], [4.451, 8.737, 10.899], [5.573, 4.164, 0.349], [2.267, 1.847, 8.348], [3.746, 9.407, 2.486], [6.31, 1.295, 10.787], [0.455, 5.134, 0.538], [9.217, 1.17, 10.082], [6.0, 5.998, 4.873], [9.356, 4.197, 10.216], [6.31, 8.669, 3.843], [3.564, 5.89, 6.309], [9.009, 0.488, 7.311], [9.783, 1.159, 1.816], [8.477, 6.465, 3.643], [2.67, 4.02, 10.403], [9.33, 4.182, 1.947], [4.601, 11.08, 8.797], [6.558, 10.447, 6.43], [5.994, 7.029, 10.451], [0.032, 7.778, 10.338], [1.561, 3.946, 6.511], [8.597, 6.824, 8.957]]}}, "structure_relaxed_by_dft": {"cubic_cell_side_angstrom": 11.202, "positions_angstrom": {"B": [[5.193, 3.869, 7.101], [1.198, 0.772, 2.034], [4.683, 0.626, 1.565], [6.712, 1.773, 6.643], [0.09, 1.752, 6.697], [3.263, 2.304, 2.457], [4.866, 4.038, 3.174], [0.733, 9.831, 0.899], [8.321, 6.448, 6.233], [1.152, 8.956, 3.287], [8.286, 10.303, 2.934]], "N": [[6.858, 7.032, 3.792], [0.324, 9.162, 2.103], [5.846, 2.817, 6.883]], "O": [[1.914, 4.4, 0.594], [9.117, 6.496, 5.116], [6.472, 2.855, 0.026], [10.949, 4.514, 10.424], [2.035, 1.732, 2.551], [10.22, 0.976, 6.331], [0.785, 1.403, 7.837], [11.135, 0.803, 2.573], [6.274, 9.239, 5.366], [9.632, 0.269, 8.799], [4.419, 7.331, 10.024], [8.155, 10.346, 6.87], [2.728, 6.834, 7.286], [2.243, 2.57, 9.81], [5.52, 10.351, 7.676], [0.792, 5.059, 7.453], [7.104, 7.292, 9.32], [0.465, 6.741, 0.334], [9.675, 7.634, 9.894], [7.752, 0.688, 10.491], [0.329, 8.375, 4.254], [7.068, 9.724, 2.913], [5.5, 4.562, 4.282], [8.7, 4.414, 0.467], [9.29, 9.759, 3.707], [6.243, 5.581, 11.094], [4.556, 4.994, 7.278], [2.655, 3.049, 7.304], [2.41, 5.263, 9.418], [4.148, 1.879, 1.487], [0.438, 9.285, 10.864], [0.448, 2.882, 5.958], [4.247, 3.992, 10.715], [8.727, 5.235, 9.176], [6.372, 0.712, 5.781], [10.122, 1.032, 0.217], [5.982, 8.385, 0.237], [4.595, 6.685, 5.344], [5.724, 0.328, 0.762], [2.518, 4.877, 5.535], [4.212, 10.005, 9.932], [8.809, 7.028, 7.362], [9.408, 7.381, 2.673], [9.227, 2.718, 9.629], [2.44, 9.27, 3.444], [3.72, 3.272, 3.319], [1.473, 11.022, 1.056], [3.236, 0.572, 8.233], [4.179, 10.949, 2.471], [9.276, 2.612, 2.263], [10.857, 4.736, 1.894], [0.861, 7.373, 9.005], [7.915, 1.679, 7.324], [8.529, 0.181, 2.159], [5.395, 4.333, 1.957], [3.453, 8.862, 0.976], [4.822, 8.514, 3.228], [5.388, 1.123, 9.491], [7.054, 5.865, 6.137], [8.459, 4.963, 3.043]], "Si": [[10.309, 8.628, 3.173], [1.658, 6.162, 8.318], [4.448, 8.745, 10.897], [5.587, 4.172, 0.367], [2.265, 1.859, 8.341], [3.73, 9.404, 2.492], [6.315, 1.301, 10.796], [0.468, 5.133, 0.549], [9.222, 1.166, 10.072], [6.003, 5.992, 4.871], [9.372, 4.201, 10.203], [6.292, 8.652, 3.842], [3.568, 5.887, 6.294], [9.008, 0.472, 7.304], [9.766, 1.151, 1.808], [8.466, 6.468, 3.621], [2.69, 4.027, 10.402], [9.325, 4.178, 1.941], [4.599, 11.094, 8.793], [6.569, 10.428, 6.418], [6.001, 7.037, 10.461], [0.04, 7.78, 10.344], [1.554, 3.958, 6.499], [8.605, 6.831, 8.95]]}}, "notes_on_the_results": {"known_limit": "Over the 6 cells of amorphous Si₆₆B₃₄ oxynitride with 5% N, 4 of the 74 B atoms have only two neighbours. The learned potential's fast quench often leaves such atoms, so boron's coordination here, and the properties that depend on it, needn't be a real glass's."}, "run_times": ["melt and quench on the learned potential PET-MAD-S 1.6 (with VASP's single points, to correct its pressure), 6 runs (98 to 103 atoms): 6,186 to 8,020 s each on 4 vCPUs (AMD EPYC).", "r²SCAN+rVV10 relaxation in VASP, 6 runs (98 to 103 atoms): 346 to 1,033 s each on 16 vCPUs (AMD EPYC).", "r²SCAN response to a field in VASP, 4 runs (98 to 103 atoms): 1,071 to 2,017 s each on 16 vCPUs (AMD EPYC, Intel Xeon).", "r²SCAN+rVV10 force constants in VASP, 4 runs (98 to 103 atoms): 376 to 825 s each on 16 vCPUs (AMD EPYC, Intel Xeon).", "r²SCAN+rVV10 elastic constants in VASP, 6 runs (98 to 103 atoms): 587 to 1,215 s each on 16 vCPUs (AMD EPYC, Intel Xeon).", "HSE06 levels in VASP, 4 runs (98 to 103 atoms): 77 to 177 s each on 16 vCPUs (AMD EPYC).", "r²SCAN optical spectrum in VASP, 4 runs (98 to 103 atoms): 506 to 832 s each on 16 vCPUs (AMD EPYC).", "r²SCAN response to a field in VASP (again, by damped steps, as the Born charges had missed their sum rule), 3 runs (98 to 103 atoms): 1,675 to 2,417 s each on 16 vCPUs (AMD EPYC, Intel Xeon)."]}